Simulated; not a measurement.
{"formula": "ZrFe4Ag", "space_group": "F-43m", "property": "optical response and colour of a metal", "method": {"name": "r²SCAN", "program": "dft", "known_error": "In our tests on 21 metals, its reflectance near 633 nm missed the measured one by 4 percentage points in the median, but by 19 to 28 in copper, TiN and AuAl₂, and in an earlier test by 38 in VN."}, "notes": ["The spectrum is that of independent particles, without local fields or spin–orbit coupling. The free electrons' damping isn't calculated, but taken as 0.1 eV. The transitions between bands are smeared by 0.1 eV, and their lifetimes, which would smooth peaks and dips, are left out.", "A reflectance is a flat surface's at normal incidence, and the colour is that of its mirror reflection in daylight. They and ε are means over polarisations. The film is free-standing and has that mean ε, and the sunlight is AM1.5G. The sphere is far smaller than the wavelength, and a value for a range is a mean over photon energy.", "These are the figures of the magnetic order that is given, and can change much with that order. The plasma energy and colour can be far off if the moments are false.", "The lowest plasmon is taken as the first energy at which ε₁ rises through zero with an ε₂ under 2, or under 5 if that zero is sharp. The strongest peak of energy loss can lie far higher. Over 8 eV ε₁ often grazes zero, so the plasmon can be many eV wide, and another zero could have counted. Its energy hasn't been tested against measurement.", "The remaining notes are on the crystal's structure and ground state.", "r²SCAN puts the magnetic metals Cr, Fe and Co too low in energy beside many of their compounds, so one that has been made can seem unstable, most of all where that element is among its competing phases.", "r²SCAN can give a metal moments that are too large, or that the real one lacks, and can choose the wrong order."], "values": {"unscreened_plasma_energy_of_free_electrons_eV": 3.18, "lowest_plasmon_eV": 13.15, "interband_onset_eV": null, "reflectance_percent": {"450 nm": 50, "550 nm": 58, "633 nm": 60, "650 nm": 60}, "permittivity_at_633_nm": {"ε1": -4.9, "ε2": 22}, "interband_ε2": {"0.5 eV": 67, "0.75 eV": 73, "1 eV": 54, "1.25 eV": 42, "1.5 eV": 32, "2 eV": 21, "3 eV": 13, "5 eV": 7.8}, "plasmonic_quality_−ε1/ε2_at_633_nm": 0.23, "colour_CIELAB": {"L*": 81, "a*": -1, "b*": 6, "C*": 6}, "sunlight_absorbed_by_an_opaque_piece_percent": 38, "daylight_through_a_10_nm_film_percent": 22, "absorption_of_a_small_sphere_in_water_um2_per_um3": {"400 to 700 nm": 16, "700 to 1350 nm": 4.0}, "mean_interband_ε2_from_800_to_2500_nm": 56}, "structure": {"cell": {"a": 7.001}, "sites": [["Zr", "4a", 0, 0, 0], ["Fe", "16e", 0.6262, 0.6262, 0.6262], ["Ag", "4c", 0.25, 0.25, 0.25]], "relaxed_in": "r²SCAN", "starting_structure": "a calculated one from the Alexandria database"}, "ground_state": {"method": "r²SCAN", "program": "dft", "energy_above_hull_meV_per_atom": 108, "magnetic_order": "ferrimagnetic"}, "notes_on_the_results": {"notes": ["The mean ε₁ first rises through zero at 0.35 eV, but with an ε₂ of 76 that is too damped to count as a plasmon. The lowest zero that is sharp, or has little loss, is the plasmon at 13.15 eV.", "Up to 8 eV, the mean ε₂ of the transitions between bands has a local peak of 91 at 0.6 eV. It is already over 1 at 0.3 eV, the lowest energy that is looked at, so no onset is given. A clear window, in which it stays under 1 just above the plasmon, is looked for only where the plasmon lies under 5 eV.", "The absorption of a small sphere of it in water has no strong, clear peak between 0.5 and 5 eV, but rises to 68 μm² per μm³ by 5 eV. The sphere's plasmon needs ε₁ near −3.5 and a small ε₂."]}, "run_times": {"this_property": ["r²SCAN single point with independent-particle optics (6 atoms, 1,024 k-points, 106 bands, k·p interpolation between the k-points, spin-polarised): 89 s on 4 vCPUs (AMD EPYC)."]}}